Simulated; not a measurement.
{"step": "MoHCp(CO)2* → MoH(CO)2* + (Cp)*", "abbreviations": {"Cp": "cyclopentadienyl, C5H5"}, "face": "Mo(110)", "about": "Part of a network of reactions for the thermal atomic layer deposition of Mo on itself. The slab was cut from the crystal at rev-vdW-DF2's lattice (a = 3.149 Å), and is 6.7 Å thick, with its lowest 50% of atoms held. In rev-vdW-DF2's tests of this slab with Cl, CO and an adatom, a finer k-mesh than the energies' moved an energy of adsorption by up to 0.03 eV (1.5%), a wider cell (where the site was the same) by 0.02 eV (0.8%), and more held layers by 0.02 eV (0.9%), where the percentages are of those energies' mean size. ", "method": "Plane-wave PAW DFT in our DFT code. rev-vdW-DF2 made the structures and vibrations, from starts that learned potentials proposed, and r²SCAN+rVV10, optB88-vdW and RPBE are single points on those structures. optB88-vdW is close kin to rev-vdW-DF2, so their agreement shows little, and RPBE has no dispersion, so it binds large fragments too weakly. A star marks what is adsorbed. Each fragment is alone in its cell on a clean face, where a film that grows is crowded and rough. Energies are electronic, with no zero-point energy unless they say so. The slab is Mo100, with its lowest 50 atoms held, in a cell of 1.75 nm² by 25 Å, with a dipole correction. Its k-mesh is 2×2 shifted for structures and 3×3 for energies, which are extrapolated from a Gaussian smearing of 0.2 eV. Each energy had a search for lower electronic states. rev-vdW-DF2's also tested for a magnet, and the other methods have spin only where it found one. Wavenumbers are with the slab held still, so by the reduced mass the stretch of a bond to one of its atoms is too low, by up to about half where that atom is much the lighter. Reactants and products are each at their lowest found, and apart, from runs that aren't among those timed here. Atoms count as bonded within 1.22 times the sum of their covalent radii plus 0.1 Å, and hollows of different stacking aren't told apart.", "search": "The learned potential PET-MAD began 64 scans, and refined the lowest. Another learned potential climbed from 32 copies of the lowest tops. DFT tried 2 of the lowest paths, and a lower one may exist. Moves between sites and conformers are taken to be faster than the step. One calculator jumped between all these structures, which is the likely cause of any warning on its trajectory's energy.", "known_errors": ["Against 15 barriers of small molecules on Ru, Rh, Ir and NiAl, derived from measurements (three are those of functionals that match molecular beams, one of them RPBE), the mean absolute error was 0.41 eV (46% of the mean size) in rev-vdW-DF2, 0.50 (55%) in r²SCAN+rVV10, 0.35 (39%) in optB88-vdW and 0.16 (18%) in RPBE. On average rev-vdW-DF2 put the 7 from the gas 0.56 eV (77%) too low, the 5 splittings on the surface 0.29 eV (31%) too low and the 3 recombinations 0.28 eV (22%) too high. In rev-vdW-DF2, 29 differences between them of over 0.2 eV (0.87 on average) were 58% off, and 86% had the right sign. So rev-vdW-DF2 missed our pass mark (0.2 eV and 25%, with differences under 50% off and 85% right in sign). RPBE met it. Trends between faces are barely tested. No measured case had a halogen, a precursor or a large ligand, or was on Mo or a silicide.", "In all 26 whole reactions that were checked against tabulated enthalpies (of metal halides, carbonyls and RuO₄), all four methods put the way from the gaseous precursor to the film too far uphill, by a mean 1.6 to 1.9 eV a molecule (47% to 57% of the mean size). Their spread doesn't show this error, and how it's shared among the steps is unknown.", "A random 162 steps were searched again on PET-MAD alone, about three times as hard and from another seed. In rev-vdW-DF2 its top was over 0.1 eV lower (about 14% of a typical barrier) in 24, and that much higher in 11. Only 10 of the lower ones were converged saddles that lead to the products, and those were at most 0.5 eV lower.", "As a test of the program alone, VASP made r²SCAN+rVV10 single points on the same structures for 1099 steps of smaller fragments without spin. Its barriers differed from our DFT code's by a mean 0.004 eV (0.6% of their mean size), and by at most 0.03."], "outcome": "The top is a saddle that was converged on DFT's forces, with a negative curvature along its mode. DFT relaxations from its two sides gave the structures before and after it. Those could stop at 0.05 eV/Å, so either may be a shelf and no true minimum. It's the highest point of a path of several stages, not all of which DFT followed. The reactants are still whole on both sides of this saddle, so it only changes how they're bound. ", "top_above_the_reactants_eV": {"rev-vdW-DF2": 2.05, "r²SCAN+rVV10": 2.14, "optB88-vdW": 2.01, "RPBE": 2.36, "range": "0.35 eV, 16% of their mean size (0.13 eV without RPBE)"}, "reaction_energy_eV": {"rev-vdW-DF2": 0.23, "r²SCAN+rVV10": 0.16, "optB88-vdW": 0.32, "RPBE": 0.48, "range": "0.32 eV, 108% of their mean size (0.16 eV without RPBE)", "signs": "agree"}, "rates": {"about": "By transition-state theory, at kT/h over the highest in free energy of the top and the two sides, with no tunnelling, diffusion or count of equivalent paths. Where two fragments meet, a constant is per site, and is to be multiplied by both coverages. The adsorbate's atoms vibrate harmonically on a rigid slab, with imaginary modes and those under 50 cm⁻¹ raised to that, which understates the entropy of what is loosely bound.", "°C": [200, 300, 400], "forward": {"rev-vdW-DF2_zero_point_change_to_the_top_eV": -0.14, "rev-vdW-DF2_prefactor_over_the_top_at_300_°C_per_s": "2.1e+13", "log10_rate_constant_per_s": {"rev-vdW-DF2": [-7.1, -3.4, -0.8], "r²SCAN+rVV10": [-8.0, -4.2, -1.5], "optB88-vdW": [-6.6, -3.1, -0.5], "RPBE": [-10.4, -6.1, -3.2], "range": [3.8, 3.0, 2.7], "range_without_RPBE": [1.4, 1.1, 1.0]}}, "backward": {"rev-vdW-DF2_zero_point_change_to_the_top_eV": 0.0, "rev-vdW-DF2_prefactor_over_the_top_at_300_°C_per_s": "4.1e+13", "log10_rate_constant_per_s": {"rev-vdW-DF2": [-5.8, -2.4, 0.0], "r²SCAN+rVV10": [-7.4, -3.7, -1.1], "optB88-vdW": [-4.4, -1.2, 1.0], "RPBE": [-6.4, -2.9, -0.4], "range": [3.0, 2.5, 2.1], "range_without_RPBE": [3.0, 2.5, 2.1]}}}, "in_rev-vdW-DF2": {"apart": {"MoHCp(CO)2*": "Mo to 3 Mo; C to 3 Mo (×2); O to 2 Mo (×2); H to 2 Mo", "MoH(CO)2*": "Mo to 4 Mo; C to 3 Mo (×2); O to 1 Mo; H to 1 Mo", "(Cp)*": "C to 2 Mo (×4); C to 1 Mo"}, "along_the_path": {"before": {"eV_against_the_top_on_the_structures_mesh": -1.5, "parting_Mo1–C6_Å": 2.32, "bonded": "Mo to 4 Mo; C to 3 Mo (×2); O to 2 Mo (×2); H to 2 Mo"}, "top": {"eV_against_the_top_on_the_structures_mesh": 0.0, "parting_Mo1–C6_Å": 2.29, "bonded": "Mo to 4 Mo; C to 1 Mo; C to 3 Mo (×2); O to 2 Mo; O to 3 Mo; H to 2 Mo"}, "after": {"eV_against_the_top_on_the_structures_mesh": -0.65, "parting_Mo1–C6_Å": 2.54, "bonded": "Mo to 4 Mo; C to 1 Mo (×2); C to 3 Mo (×3); H to 1 Mo; O to 2 Mo; O to 3 Mo; H to 2 Mo"}}, "at_the_top": {"bonds_to_the_slab_Å": {"Mo1–Mo(s)": [2.43, 2.82, 2.9, 3.09], "C2–Mo(s)": [2.54], "C12–Mo(s)": [2.06, 2.26, 2.28], "O13–Mo(s)": [2.14, 2.38], "C14–Mo(s)": [2.12, 2.16, 2.42], "O15–Mo(s)": [2.22, 2.35, 2.44], "H16–Mo(s)": [1.94, 2.06]}, "own_bonds_Å": {"C2–C4": 1.44, "Mo1–C6": 2.29, "C4–C6": 1.42, "Mo1–C8": 2.38, "C6–C8": 1.44, "C2–C10": 1.41, "C8–C10": 1.44, "Mo1–C12": 2.28, "C12–O13": 1.36, "Mo1–C14": 2.16, "C14–O15": 1.37, "Mo1–H16": 1.93}, "bader_charge_e": -2.54, "bader_charges_e": {"Mo1": 0.92, "C2": -0.18, "C4": -0.08, "C6": -0.19, "C8": -0.18, "C10": -0.04, "C12": -0.26, "O13": -1.05, "C14": -0.29, "O15": -1.08}, "work_function_eV": {"clean": 4.84, "with_it": 4.43}, "d_band_centre_of_the_bonded_atoms_when_clean_eV": -0.2, "largest_move_of_a_slab_atom_Å": 0.17, "wavenumbers_cm-1": "115i 51 76 97 118 131 156 166 182 184 243 273 307 318 332 397 429 454 484 558 581 635 727 737 795 801 828 832 852 944 954 962 984 1005 1011 1039 1077 1169 1220 1300 1313 1366 1401 2900 3100 3102 3113 3127", "structure_Å": "Mo1 0.00 0.00 2.02; C2 -3.08 -0.85 2.62; H3 -4.14 -1.04 2.36; C4 -2.55 0.42 3.05; H5 -3.03 1.39 2.92; C6 -1.39 0.19 3.83; H7 -0.90 0.94 4.47; C8 -1.09 -1.21 3.76; H9 -0.34 -1.75 4.35; C10 -2.17 -1.84 3.06; H11 -2.29 -2.92 2.94; C12 0.90 -1.99 1.38; O13 1.31 -3.22 1.82; C14 -0.17 2.09 1.50; O15 -1.06 3.12 1.66; H16 1.82 0.37 1.49; Mo(s) -0.73 -1.17 0.02; Mo(s) -1.61 1.38 0.04; Mo(s) 2.12 -1.03 0.02; Mo(s) 1.27 1.55 0.04; Mo(s) -3.42 -1.14 0.12; Mo(s) 0.21 -3.69 0.05; Mo(s) 2.94 -3.73 0.16; Mo(s) 0.25 4.02 0.10; Mo(s) -2.52 4.03 0.05"}}, "notes": ["Whatever has over nine atoms other than H is in a wider cell than the rest. Each energy is taken against its own cell's clean slab."], "run_times": ["a search for a fragment's poses with the learned potential PET-MAD (116 atoms): 342 s on 16 vCPUs (AMD EPYC).", "a search for a step's saddles with the learned potential PET-MAD (116 atoms): 4,593 s on 16 vCPUs (AMD EPYC).", "rev-vdW-DF2 search for a saddle and its ends in our DFT code, with the learned potential PET-MAD choosing the steps (116 atoms): 10,987 s on 16 vCPUs (AMD EPYC).", "rev-vdW-DF2 relaxation of a slab in our DFT code (100 atoms): 112 s on 16 vCPUs (AMD EPYC).", "rev-vdW-DF2 single point on a slab in our DFT code, with a search for lower electronic states, 3 runs (100 to 116 atoms): 64 to 768 s each on 16 vCPUs (AMD EPYC).", "r²SCAN+rVV10 single point on a slab in our DFT code, with a search for lower electronic states, 2 runs (100 to 116 atoms): 253 to 374 s each on 16 vCPUs (AMD EPYC).", "optB88-vdW single point on a slab in our DFT code, with a search for lower electronic states, 2 runs (100 to 116 atoms): 78 to 135 s each on 16 vCPUs (AMD EPYC).", "RPBE single point on a slab in our DFT code, with a search for lower electronic states, 2 runs (100 to 116 atoms): 63 to 132 s each on 16 vCPUs (AMD EPYC).", "searches for saddles and their ends with a learned potential, and not DFT (116 atoms): 30 s on one shared H100.", "rev-vdW-DF2 force constants of an adsorbate by finite differences in our DFT code, 3 runs (116 atoms): 1,400 to 2,145 s each on 16 vCPUs (AMD EPYC)."]}